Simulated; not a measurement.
{"formula": "Sr2YTaO6", "space_group": "P2_1/c", "property": "point defect", "of": {"defect": "Ta on Y's site"}, "method": {"name": "r²SCAN supercell at one k-point, searched from several starting structures in PBEsol, relaxed in VASP, given its energies by single points in our DFT code, corrected for its size, and set against HSE06's band edges", "program": "VASP 6.6.1 for the supercells' structures, with our DFT code for their energies, our DFT code for the band edges and the permittivity, and pydefect 0.10.1 for the correction", "known_error": "This sort of defect wasn't checked systematically, but donors' levels deeper than 0.1 eV were 0.4 eV from measured ones on average, and anion vacancies' 0.6 eV; formation energies were 0.5 eV off for Schottky and Frenkel pairs, nearly all in halides, and a like calculation of neutral oxygen vacancies was 0.8 eV off. All those tests but the oxygen vacancies' had VASP's energies for the supercells, and not our DFT code's. The cells weren't relaxed again in our DFT code, which would usually change the energies only slightly. A capture's relaxation and emission peak are more sensitive to that."}, "notes": ["Charges from +2 to −4 were calculated, in a supercell of 80 atoms whose images lie 11.6 Å apart. There, at one mean-value k-point, away from Γ, VASP relaxed 24 defect structures with PBEsol, and then, with r²SCAN, the best at each charge that the defect held. A relaxation stops, often at its first step in the second functional, once it is predicted to gain under 4 meV more in the first or 8 meV in the second, and that gain is counted. One that runs out of steps may have up to 50 meV left. The size correction (after Kumagai and Oba) uses a static permittivity of 24 to 29 by axis.", "Where Ta has a partly filled d or f shell, its levels are less sure, since r²SCAN misplaces such a shell.", "Each charge's spin was chosen at a k-point that splits degenerate levels, and in PBEsol unless another came close there, so a higher one may be the true one. Only the nearest neighbours are listed, so longer bonds may be left out. In such a compound of Ta, HSE06's gap may be too wide as well as too narrow, and the levels' depths err with it. The edges' error also passes into the formation energies of charged states, and of those with a shallow or localised carrier.", "The remaining notes are on the crystal's structure and ground state.", "In a wide-gap oxide of Ti, V, Nb, Ta, Mo or W, the gap in r²SCAN is typically 0 to 15% below the measured edge of absorption, by our tests."], "caution": "Some of these results are doubtful; see the notes after them.", "structure": {"cell": {"a": 5.808, "b": 5.883, "c": 10.069, "beta": 125.03}, "sites": [["Sr", "4e", 0.258, 0.0362, 0.7497], ["Y", "2a", 0, 0, 0], ["Ta", "2d", 0.5, 0, 0.5], ["O", "4e", 0.1848, 0.0237, 0.2655], ["O", "4e", 0.2678, 0.6973, 0.041], ["O", "4e", 0.3502, 0.226, 0.0447]], "relaxed_in": "r²SCAN", "starting_structure": "a measured one from the Crystallography Open Database"}, "values": {"host_band_gap_eV": 5.47, "stable_charges": [2, 1], "further_charges_may_be_stable": true, "transition_levels": [{"charges": "+2/+1", "above_valence_band_eV": 4.53, "below_conduction_band_eV": 0.94, "kind": "electron localised at the defect"}], "formation_energy_with_fermi_level_at_valence_band_top_eV": {"+2": -8.28, "+1": -3.75}, "formation_energy_with_fermi_level_in_mid_gap_eV": -2.81, "growth_for_these_energies": {"favours_the_defect": "most", "chemical_potentials_from_elements_at_0_K_eV": {"Ta": 0.0, "Y": -2.74}, "in_equilibrium_with": ["elemental Ta", "solid Sr₅Ta₄O₁₅ from the Materials Project"]}, "opposite_growth": {"chemical_potentials_from_elements_at_0_K_eV": {"Ta": -10.33, "Y": -8.07}, "in_equilibrium_with": ["O₂ gas at 1000 K and 1 bar", "solid SrO from the Materials Project", "solid SrY₂O₄ from the Materials Project"], "adds_to_formation_energy_eV": 5.01}, "unpaired_electrons": {"+2": 0, "+1": 1}, "capture_of_a_carrier": {"charge_before": 1, "captures": "hole", "zero_phonon_line_eV": 4.53, "relaxation_energy_eV": 0.97, "mean_phonon_energy_meV": 78, "huang_rhys_factor": 12.5, "classical_barrier_to_nonradiative_capture_eV": 3.29, "emission_peak_if_radiative_eV": 3.57, "emission_width_at_300_K_eV": 0.68}}, "ground_state": {"method": "r²SCAN", "program": "our DFT code", "energy_above_hull_meV_per_atom": 0, "magnetic_order": "none"}, "notes_on_the_results": {"notes": ["Aligned by the mean electrostatic potential, HSE06's valence-band top lies 0.76 eV below r²SCAN's, and its conduction-band bottom 0.29 eV above r²SCAN's, whose gap is 4.42 eV with the supercell's settings. These values leave out spin–orbit coupling, which narrows the ground state's gap by 0.05 eV. Unless it is said below, a deep level stays put while those edges move, so its depth changes by that edge's shift.", "The formation energies and levels are from single points in our DFT code with r²SCAN, at the same k-point, on the structures that VASP relaxed: the perfect cell's and the defect's at charges of +2, +1, 0, −1, −2, −3 and −4, and also as the trapped electron distorts it. The elements' energies are our DFT code's too, as the chemical potentials are. The structures, the spins, the orbitals that decide which states count and the relaxation that follows a capture are VASP's. So are r²SCAN's own gap and band edges above, and the energy by which the perfect crystal traps a carrier, which therefore compares only roughly with the energies here.", "At the level (+2/+1) the electron is localised on a single Ta (one with 6 O neighbours). Its energy is taken from the orbital that it fills, in the distorted cell with that orbital empty, since r²SCAN would spread it out, and moves with the conduction-band bottom from r²SCAN to HSE06.", "At a charge of +2, it has 6 O at 2.02 Å, where Y had 6 O at 2.24 Å. At a charge of −1, with three unpaired electrons and 45% of the atoms' spin on one Ta, it has 6 O at 2.09 to 2.13 Å, where Y had 6 O at 2.24 Å. At a charge of +1 the defect has the localised electron. 64% of its orbital is on one Ta. The Ta's 6 bonds to O, of 2.02 Å, change by between −0.01 and +0.09 Å.", "At a charge of +1 the defect can capture a hole from the valence-band top, which frees 4.53 eV. The atoms then move, by 1.8 amu^½ Å in mass-weighted distance, and give 0.97 eV to phonons, so the emission peaks at 3.57 eV. Of that relaxation, 0.45 eV is the correction for the cell's size, mostly for the ions' polarisation beyond it. The motion and its forces are only those within the cell. By the forces that set off that motion, the phonons' mean energy is 78 meV, and so the Huang–Rhys factor is 12. That makes the band 0.64 eV wide at half its height in the cold, and 0.68 eV at 300 K. The two states' parabolas cross 3.3 eV up, which is the classical barrier to capture without light. Any error in HSE06's gap passes into these energies. Stiff modes rule the phonons' mean energy, so the Huang–Rhys factor is a lower bound. This isn't the light of a transition within Ta's own d or f shells, which wasn't calculated. The hole is taken from its band's edge, though by this method it first traps itself in this crystal, by 0.72 eV, which would lower the zero-phonon line by as much. In our tests in GaN, this method's emission peaks were 0.15 to 0.9 eV too low.", "At a charge of −1, but for the move of the conduction-band bottom to HSE06's, electrons are bound hardly more deeply than in the perfect crystal, if at all, and may lie on the host. So that charge isn't counted. By this method an electron also traps itself in the perfect crystal, by 0.22 eV, so no more than the rest of its depth binds it to the defect. Whether a charge more negative than +1 is stable isn't known, since that turns on an energy that this method can't give.", "These numbers aren't settled, and are only for information. With the Fermi level at the valence-band top, the formation energy came out at 1.51 eV at a charge of 0, 6.62 eV at −1, 12.28 eV at −2 and 23.68 eV at −4. Counted from the valence-band top, the runs put the level (+1/−1) at 5.18 eV.", "O₂ is taken as no richer than at 1000 K and 1 bar, and all else is at 0 K. With the Fermi level less than 4.14 eV above the valence-band top its energy is below zero, so it would form until it had pushed the Fermi level back."]}, "run_times": {"this_property": ["Our DFT code, r²SCAN single point, 10 runs: from 21 s (20 atoms, 36 k-points) to 73 s (80 atoms, 1 k-point, spin-polarised, charged cell) on 4 vCPUs (Intel Xeon), summing to 7.1 min.", "Our DFT code, HSE06 single point with band energies (20 atoms, 24 k-points, bands at 4 k-points): 85 s on 16 vCPUs (AMD EPYC).", "Our DFT code, r²SCAN single point with band energies, 2 runs (20 atoms, 64 k-points): 21 s (bands at 14 k-points) and 37 s (bands at 4 k-points) on 4 vCPUs (Intel Xeon).", "Our DFT code, r²SCAN DFPT Γ-point phonons, permittivity and Born charges with their ground state (20 atoms, 36 k-points, further k-points of its own for the field's response): 33 s on 16 vCPUs (AMD EPYC).", "pydefect, finite-size charge corrections, 34 runs: 1 to 3 s each on 4 vCPUs (AMD EPYC), summing to 76 s.", "Its runs, timed or not, include those on the perfect crystal, and any on an element, but not those behind its hull of competing phases."]}}